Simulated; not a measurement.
{"formula": "Li2HgGa2Br6", "space_group": "P-1", "property": "orbital make-up of the electronic states", "method": {"name": "r²SCAN+rVV10, with Löwdin's projections of the states", "program": "our DFT code", "known_error": "In our tests on 61 crystals, our DFT code and VASP agreed within 0.05 eV on a centre and 1 point on a share nine times in ten, but another choice of orbitals often changes a share by 10 to 60% of itself, and typically moves a centre by 0.1 eV, or by 0.3 for an early metal's d and 0.7 for a metal's p."}, "notes": ["Our DFT code projects the states on free atoms' orbitals, made orthogonal by Löwdin's method, and our own script averages over energy, so counts and shares are approximate.", "A shell's centre is the mean energy of the middle 80% of its filled states, over all its element's atoms, and its marks are the means around their 10% and 90% points. Its count includes its share of the bonds, so a formally empty shell has one too.", "Energies are from the valence-band top, and states are counted down to −17 eV. A shell may have gaps between its marks, so its centre is a mean and needn't be a level. Weight in a distant band can pull a mark far out, and the centre too.", "The shares of the highest filled and the lowest empty state are means over any states that are degenerate with them. Those within 0.3 eV can differ, since a flatter band nearby can outweigh that state.", "These states are calculated without spin–orbit coupling, which would split Br 4p and Hg 5d.", "The remaining notes are on the crystal's structure and ground state.", "The gap of a halide in r²SCAN+rVV10 is typically 25 to 35% too narrow, by our tests."], "caution": "Some of these results are doubtful; see the notes after them.", "structure": {"cell": {"a": 6.668, "b": 6.719, "c": 8.836, "alpha": 74.7, "beta": 69.36, "gamma": 73.92}, "sites": [["Li", "2i", 0.2839, 0.1792, 0.1424], ["Hg", "1a", 0, 0, 0], ["Ga", "2i", 0.412, 0.5244, 0.6411], ["Br", "2i", 0.0279, 0.5332, 0.7342], ["Br", "2i", 0.4491, 0.7513, 0.1552], ["Br", "2i", 0.4586, 0.831, 0.6977]], "relaxed_in": "r²SCAN+rVV10", "starting_structure": "a calculated one from the Alexandria database"}, "values": {"filled_shells": {"Hg 5d": {"electrons_per_atom": 10.0, "centre_eV": -4.44, "lower_mark_eV": -4.6, "upper_mark_eV": -4.2}, "Ga 4s": {"electrons_per_atom": 1.1, "centre_eV": -6.5, "lower_mark_eV": -13.0, "upper_mark_eV": -2.1}, "Ga 4p": {"electrons_per_atom": 1.6, "centre_eV": null, "lower_mark_eV": null, "upper_mark_eV": -1.3}, "Br 4p": {"electrons_per_atom": 5.4, "centre_eV": -2.39, "lower_mark_eV": -4.3, "upper_mark_eV": -1.2}}, "shares_within_0.3_eV_of_the_valence_band_top_percent": {"Br 4p": 39, "Ga 4p": 3, "Ga 4s": 1, "Hg 5d": 1, "the rest": 57}, "shares_within_0.3_eV_of_the_conduction_band_bottom_percent": {"Ga 4s": 42, "Br 4p": 30, "Ga 4p": 6, "the rest": 22}, "shares_of_the_highest_filled_state_percent": {"Br 4p": 38, "Ga 4p": 4, "Ga 4s": 1, "Hg 5d": 1, "the rest": 57}, "shares_of_the_lowest_empty_state_percent": {"Ga 4s": 42, "Br 4p": 30, "Ga 4p": 5, "the rest": 23}}, "ground_state": {"method": "r²SCAN+rVV10", "program": "our DFT code", "energy_above_hull_meV_per_atom": 113, "magnetic_order": "none"}, "notes_on_the_results": {"notes": ["Part of Ga 4p lies far down, among the s bands, which pull its lower mark down to −14.9 eV, and can pull its centre too, which comes out at −5.29 eV, so neither is given as a value.", "The rest of the states lies in shells that aren't named, such as most elements' outer s, or in no orbital, as between the atoms. At the valence-band top it is so large that the named shells are a poor description. Most metals' empty p shells aren't projected on, so their neighbours' counts and shares take in part of that weight."]}, "run_times": {"this_property": ["Our DFT code, r²SCAN+rVV10 single point with density of states (11 atoms, 48 k-points, 567-point k-mesh for the density of states): 47 s on 16 vCPUs (Intel Xeon)."]}}